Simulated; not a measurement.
{"formula": "CaNb10O18", "space_group": "Pc", "property": "electric field gradients and quadrupole couplings", "method": {"name": "r²SCAN", "program": "dft", "known_error": "In our tests on 74 crystals, 83 quadrupole couplings of various elements lay typically 10% from the measured ones, and within 25% four times in five, though small ones can be far off."}, "notes": ["The gradients are for atoms at rest. Vzz is the tensor's principal value of largest size. A coupling is the size of eQVzz/h, for the isotope's tabulated quadrupole moment Q (Stone, IAEA, INDC(NDS)-0833, 2021). A site's number counts its element's sites in the structure's order."], "caution": "Some of these results are doubtful; see the notes after them.", "values": {"sites": {"Ca": {"Vzz_1e21_V_per_m2": -2.46, "asymmetry": 0.35, "isotope": "43Ca", "quadrupole_coupling_size_MHz": 2.43, "highest_NQR_line_MHz": 0.514}, "Nb1": {"Vzz_1e21_V_per_m2": -8.09, "asymmetry": 0.04, "Vzz_axis": "towards a neighbouring O", "isotope": "93Nb", "quadrupole_coupling_size_MHz": 62.6, "highest_NQR_line_MHz": 10.4}, "Nb2": {"Vzz_1e21_V_per_m2": -7.94, "asymmetry": 0.09, "Vzz_axis": "towards a neighbouring O", "isotope": "93Nb", "quadrupole_coupling_size_MHz": 61.4, "highest_NQR_line_MHz": 10.2}, "Nb3": {"Vzz_1e21_V_per_m2": -7.23, "asymmetry": 0.29, "Vzz_axis": "towards a neighbouring O", "isotope": "93Nb", "quadrupole_coupling_size_MHz": 56.0, "highest_NQR_line_MHz": 9.26}, "Nb4": {"Vzz_1e21_V_per_m2": 5.56, "asymmetry": 0.66, "Vzz_axis": "towards a neighbouring O", "isotope": "93Nb", "quadrupole_coupling_size_MHz": 43.0, "highest_NQR_line_MHz": 6.91}, "Nb5": {"Vzz_1e21_V_per_m2": -5.2, "asymmetry": 0.83, "Vzz_axis": "at 39° to its shortest bond (to O)", "isotope": "93Nb", "quadrupole_coupling_size_MHz": 40.3, "highest_NQR_line_MHz": 6.32}, "Nb6": {"Vzz_1e21_V_per_m2": 2.75, "asymmetry": 0.4, "Vzz_axis": "at 68° to its shortest bond (to O)", "isotope": "93Nb", "quadrupole_coupling_size_MHz": 21.3, "highest_NQR_line_MHz": 3.5}, "Nb7": {"Vzz_1e21_V_per_m2": 3.71, "asymmetry": 0.14, "Vzz_axis": "at 65° to its shortest bond (to O)", "isotope": "93Nb", "quadrupole_coupling_size_MHz": 28.7, "highest_NQR_line_MHz": 4.78}, "Nb8": {"Vzz_1e21_V_per_m2": 5.62, "asymmetry": 0.82, "Vzz_axis": "at 79° to its shortest bond (to O)", "isotope": "93Nb", "quadrupole_coupling_size_MHz": 43.5, "highest_NQR_line_MHz": 6.84}, "Nb9": {"Vzz_1e21_V_per_m2": -4.99, "asymmetry": 0.91, "Vzz_axis": "towards a neighbouring O", "isotope": "93Nb", "quadrupole_coupling_size_MHz": 38.6, "highest_NQR_line_MHz": 5.99}, "Nb10": {"Vzz_1e21_V_per_m2": -7.45, "asymmetry": 0.41, "Vzz_axis": "at 84° to its shortest bond (to O)", "isotope": "93Nb", "quadrupole_coupling_size_MHz": 57.6, "highest_NQR_line_MHz": 9.48}, "O1": {"Vzz_1e21_V_per_m2": 1.24, "asymmetry": 0.87, "isotope": "17O", "quadrupole_coupling_size_MHz": 0.769, "highest_NQR_line_MHz": 0.208}, "O2": {"Vzz_1e21_V_per_m2": 1.47, "asymmetry": 0.55, "isotope": "17O", "quadrupole_coupling_size_MHz": 0.91, "highest_NQR_line_MHz": 0.259}, "O3": {"Vzz_1e21_V_per_m2": -2.32, "asymmetry": 0.52, "isotope": "17O", "quadrupole_coupling_size_MHz": 1.44, "highest_NQR_line_MHz": 0.411}, "O4": {"Vzz_1e21_V_per_m2": 1.02, "asymmetry": 0.46, "isotope": "17O", "quadrupole_coupling_size_MHz": 0.634, "highest_NQR_line_MHz": 0.183}, "O5": {"Vzz_1e21_V_per_m2": 2.11, "asymmetry": 0.52, "isotope": "17O", "quadrupole_coupling_size_MHz": 1.3, "highest_NQR_line_MHz": 0.373}, "O6": {"Vzz_1e21_V_per_m2": -1.01, "asymmetry": 0.76, "isotope": "17O", "quadrupole_coupling_size_MHz": 0.627, "highest_NQR_line_MHz": 0.173}, "O7": {"Vzz_1e21_V_per_m2": 2.82, "asymmetry": 0.74, "isotope": "17O", "quadrupole_coupling_size_MHz": 1.74, "highest_NQR_line_MHz": 0.482}, "O8": {"Vzz_1e21_V_per_m2": 1.28, "asymmetry": 0.82, "isotope": "17O", "quadrupole_coupling_size_MHz": 0.791, "highest_NQR_line_MHz": 0.216}, "O9": {"Vzz_1e21_V_per_m2": -2.02, "asymmetry": 0.76, "isotope": "17O", "quadrupole_coupling_size_MHz": 1.25, "highest_NQR_line_MHz": 0.345}, "O10": {"Vzz_1e21_V_per_m2": -2.89, "asymmetry": 0.38, "isotope": "17O", "quadrupole_coupling_size_MHz": 1.79, "highest_NQR_line_MHz": 0.523}, "O11": {"Vzz_1e21_V_per_m2": -2.26, "asymmetry": 0.58, "isotope": "17O", "quadrupole_coupling_size_MHz": 1.4, "highest_NQR_line_MHz": 0.397}, "O12": {"Vzz_1e21_V_per_m2": -3.08, "asymmetry": 0.29, "isotope": "17O", "quadrupole_coupling_size_MHz": 1.91, "highest_NQR_line_MHz": 0.563}, "O13": {"Vzz_1e21_V_per_m2": 1.49, "asymmetry": 0.71, "isotope": "17O", "quadrupole_coupling_size_MHz": 0.921, "highest_NQR_line_MHz": 0.256}, "O14": {"Vzz_1e21_V_per_m2": -2.6, "asymmetry": 0.71, "isotope": "17O", "quadrupole_coupling_size_MHz": 1.61, "highest_NQR_line_MHz": 0.446}, "O15": {"Vzz_1e21_V_per_m2": -1.69, "asymmetry": 0.47, "isotope": "17O", "quadrupole_coupling_size_MHz": 1.05, "highest_NQR_line_MHz": 0.302}, "O16": {"Vzz_1e21_V_per_m2": -0.93, "asymmetry": 0.98, "isotope": "17O", "quadrupole_coupling_size_MHz": 0.578, "highest_NQR_line_MHz": 0.153}, "O17": {"Vzz_1e21_V_per_m2": -1.87, "asymmetry": 0.81, "isotope": "17O", "quadrupole_coupling_size_MHz": 1.16, "highest_NQR_line_MHz": 0.317}, "O18": {"Vzz_1e21_V_per_m2": 2.27, "asymmetry": 0.44, "isotope": "17O", "quadrupole_coupling_size_MHz": 1.41, "highest_NQR_line_MHz": 0.407}}}, "structure": {"cell": {"a": 7.862, "b": 9.215, "c": 10.378, "beta": 110.84}, "sites": [["Ca", "2a", 0, 0.2236, 0], ["Nb", "2a", 0.0108, 0.3665, 0.3055], ["Nb", "2a", 0.0145, 0.137, 0.6392], ["Nb", "2a", 0.1939, 0.3833, 0.5919], ["Nb", "2a", 0.2072, 0.1233, 0.4522], ["Nb", "2a", 0.4159, 0.1365, 0.2388], ["Nb", "2a", 0.4181, 0.3736, 0.9114], ["Nb", "2a", 0.6003, 0.126, 0.0293], ["Nb", "2a", 0.6131, 0.3648, 0.7019], ["Nb", "2a", 0.8174, 0.3788, 0.4898], ["Nb", "2a", 0.8314, 0.1183, 0.3498], ["O", "2a", 0.005, 0.4747, 0.1135], ["O", "2a", 0.0192, 0.0248, 0.83], ["O", "2a", 0.2058, 0.2355, 0.2721], ["O", "2a", 0.2068, 0.0095, 0.1147], ["O", "2a", 0.2093, 0.4965, 0.9298], ["O", "2a", 0.2182, 0.263, 0.7725], ["O", "2a", 0.3907, 0.2482, 0.0706], ["O", "2a", 0.4119, 0.2521, 0.5788], ["O", "2a", 0.4284, 0.0048, 0.4029], ["O", "2a", 0.4279, 0.4881, 0.7431], ["O", "2a", 0.5974, 0.4964, 0.54], ["O", "2a", 0.5979, 0.01, 0.2001], ["O", "2a", 0.6129, 0.2484, 0.3635], ["O", "2a", 0.6347, 0.2553, 0.8739], ["O", "2a", 0.8125, 0.2339, 0.1674], ["O", "2a", 0.8123, 0.4949, 0.8238], ["O", "2a", 0.8132, 0.2607, 0.6654], ["O", "2a", 0.8215, 0.0091, 0.0113]], "relaxed_in": "r²SCAN", "starting_structure": "a guess, made by putting other elements into another crystal's structure, and relaxing or resizing it with learned potentials"}, "ground_state": {"method": "r²SCAN", "program": "dft", "energy_above_hull_meV_per_atom": 1, "magnetic_order": "none"}, "notes_on_the_results": {"notes": ["By Löwdin's projections, Nb1's d orbitals hold 3.59 electrons, and dxy + dx²−y² − (dxz + dyz)/2 − dz² is −0.59, with z along the axis of Vzz; Nb10's d orbitals hold 3.65 electrons, and dxy + dx²−y² − (dxz + dyz)/2 − dz² is −0.61, with z along the axis of Vzz; Nb2's d orbitals hold 3.58 electrons, and dxy + dx²−y² − (dxz + dyz)/2 − dz² is −0.61, with z along the axis of Vzz. These counts move charge from anions to cations, so they compare only between sites with like neighbours, and to about 0.03 electron. A positive imbalance makes Vzz more positive, but uneven p orbitals, which aren't counted, often outweigh it.", "Where the asymmetry is near 1, Vzz's sign and axis say little.", "The remaining notes are on the crystal's structure and ground state.", "The crystal's relaxation began in space group P1 with 58 atoms in the primitive cell, and ended within 0.03 Å of the higher symmetry of space group Pc.", "In r²SCAN, a gap as narrow as this crystal's is often half the real one, or less."]}, "run_times": {"this_property": ["r²SCAN single point with electric field gradients (58 atoms, 60 k-points): 84 s on 16 vCPUs (Intel Xeon).", "r²SCAN single point (58 atoms, 60 k-points): 76 s on 16 vCPUs (AMD EPYC).", "Together these used 43 vCPU-minutes."]}}